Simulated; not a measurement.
{"formula": "SrTa4O11", "space_group": "P6_322", "property": "Raman spectrum", "method": {"name": "harmonic modes at Γ, from force constants, Born charges and Raman tensors by perturbation theory in r²SCAN, with Placzek's formula for a powder's areas at 532 nm and 300 K, off resonance", "program": "The DFT code, with our own scripts for the modes, their symmetries and their areas", "known_error": "In our tests on 40 insulators, half of 110 measured Raman lines were met within 1.4%, and nine in ten within 7%; the line of largest area was the one that is measured strongest in 8 of 10 crystals (whose spectra we took from memory), and no efficiency was set against a measured one."}, "notes": ["Strongest means of largest area. Widths aren't calculated, and a narrow line may stand taller.", "Only a few kinds of bond are examined in naming a mode's motion, so it may also stretch others.", "Polar modes are given at their transverse frequencies, with only the Raman area that is scattered within about 15 cm⁻¹ of those. Their longitudinal and oblique waves scatter at other frequencies, and are left out of the lines, the total and the shares.", "The values leave out spin–orbit coupling.", "The remaining notes are on the crystal's structure and ground state.", "In a wide-gap oxide of Ti, V, Nb, Ta, Mo or W, the gap in r²SCAN is typically 0 to 15% below the measured edge of absorption, by our tests.", "With spin–orbit coupling a gap in r²SCAN is usually too narrow, so it needn't be nearer the real one than the gap without."], "structure": {"cell": {"a": 6.263, "c": 12.356}, "sites": [["Sr", "2c", "1/3", "2/3", 0.25], ["Ta", "2d", "1/3", "2/3", 0.75], ["Ta", "6g", 0.6433, 0, 0], ["O", "4f", "1/3", "2/3", 0.0342], ["O", "6g", 0.2448, 0, 0], ["O", "12i", 0.0624, 0.4344, 0.6542]], "relaxed_in": "r²SCAN", "starting_structure": "a measured one from the Crystallography Open Database"}, "values": {"lines_allowed_by_symmetry": 37, "strongest_line_cm-1": 147, "strongest_line_percent_of_area": 30, "strongest_line_efficiency_1e-9_per_cm_per_sr": 240, "total_efficiency_1e-9_per_cm_per_sr": 800, "lines": [{"frequency_cm-1": 64, "symmetry": "E2", "area_percent_of_strongest": 6, "kinetic_energy_and_motion": "Ta 92%"}, {"frequency_cm-1": 98, "symmetry": "E2", "area_percent_of_strongest": 8, "kinetic_energy_and_motion": "Ta 54%, Sr 37%"}, {"frequency_cm-1": 99, "symmetry": "E1", "area_percent_of_strongest": 4, "kinetic_energy_and_motion": "Ta 80%"}, {"frequency_cm-1": 108, "symmetry": "E1", "area_percent_of_strongest": 7, "kinetic_energy_and_motion": "Ta 65%, Sr 27%"}, {"frequency_cm-1": 147, "symmetry": "E2", "area_percent_of_strongest": 100, "kinetic_energy_and_motion": "Ta 56%, O 41%"}, {"frequency_cm-1": 162, "symmetry": "E1", "area_percent_of_strongest": "<1", "kinetic_energy_and_motion": "Ta 50%, O 34%, Sr 16%"}, {"frequency_cm-1": 167, "symmetry": "A1", "area_percent_of_strongest": 4, "kinetic_energy_and_motion": "Ta 95%"}, {"frequency_cm-1": 170, "symmetry": "E2", "area_percent_of_strongest": 12, "kinetic_energy_and_motion": "Ta 59%, Sr 28%"}, {"frequency_cm-1": 182, "symmetry": "E2", "area_percent_of_strongest": 11, "kinetic_energy_and_motion": "Ta 51%, Sr 27%, O 21%"}, {"frequency_cm-1": 193, "symmetry": "E1", "area_percent_of_strongest": 9, "kinetic_energy_and_motion": "O 56%, Ta 26%, Sr 19%"}, {"frequency_cm-1": 218, "symmetry": "E1", "area_percent_of_strongest": "<1", "kinetic_energy_and_motion": "O 62%, Ta 22%, Sr 16%"}, {"frequency_cm-1": 225, "symmetry": "E2", "area_percent_of_strongest": 4, "kinetic_energy_and_motion": "O 95%"}, {"frequency_cm-1": 239, "symmetry": "A1", "area_percent_of_strongest": 38, "kinetic_energy_and_motion": "O 100%"}, {"frequency_cm-1": 244, "symmetry": "E2", "area_percent_of_strongest": 17, "kinetic_energy_and_motion": "O 68%, Ta 29%"}, {"frequency_cm-1": 266, "symmetry": "E1", "area_percent_of_strongest": "<1", "kinetic_energy_and_motion": "O 63%, Ta 37%"}, {"frequency_cm-1": 308, "symmetry": "E2", "area_percent_of_strongest": 15, "kinetic_energy_and_motion": "O 75%, Ta 25%"}, {"frequency_cm-1": 313, "symmetry": "E1", "area_percent_of_strongest": 5, "kinetic_energy_and_motion": "O 91%"}, {"frequency_cm-1": 339, "symmetry": "E2", "area_percent_of_strongest": "<1", "kinetic_energy_and_motion": "O 94%"}, {"frequency_cm-1": 347, "symmetry": "E1", "area_percent_of_strongest": "<1", "kinetic_energy_and_motion": "O 82%, Ta 18%"}, {"frequency_cm-1": 357, "symmetry": "A1", "area_percent_of_strongest": 3, "kinetic_energy_and_motion": "O 99%"}, {"frequency_cm-1": 396, "symmetry": "E2", "area_percent_of_strongest": 5, "kinetic_energy_and_motion": "O 85%, Ta 15%"}, {"frequency_cm-1": 409, "symmetry": "E1", "area_percent_of_strongest": 12, "kinetic_energy_and_motion": "O 98%"}, {"frequency_cm-1": 413, "symmetry": "E2", "area_percent_of_strongest": 1, "kinetic_energy_and_motion": "O 96%; stretches Ta–O"}, {"frequency_cm-1": 414, "symmetry": "E1", "area_percent_of_strongest": 2, "kinetic_energy_and_motion": "O 87%"}, {"frequency_cm-1": 466, "symmetry": "A1", "area_percent_of_strongest": 3, "kinetic_energy_and_motion": "O 96%"}, {"frequency_cm-1": 487, "symmetry": "E1", "area_percent_of_strongest": 2, "kinetic_energy_and_motion": "O 99%; stretches Ta–O"}, {"frequency_cm-1": 488, "symmetry": "E2", "area_percent_of_strongest": "<1", "kinetic_energy_and_motion": "O 99%; stretches Ta–O"}, {"frequency_cm-1": 533, "symmetry": "E2", "area_percent_of_strongest": 3, "kinetic_energy_and_motion": "O 99%; stretches Ta–O"}, {"frequency_cm-1": 552, "symmetry": "A1", "area_percent_of_strongest": 20, "kinetic_energy_and_motion": "O 100%"}, {"frequency_cm-1": 563, "symmetry": "E1", "area_percent_of_strongest": 5, "kinetic_energy_and_motion": "O 98%; stretches Ta–O"}, {"frequency_cm-1": 625, "symmetry": "E2", "area_percent_of_strongest": "<1", "kinetic_energy_and_motion": "O 99%; stretches Ta–O"}, {"frequency_cm-1": 627, "symmetry": "E1", "area_percent_of_strongest": "<1", "kinetic_energy_and_motion": "O 99%; stretches Ta–O"}, {"frequency_cm-1": 655, "symmetry": "E1", "area_percent_of_strongest": 3, "kinetic_energy_and_motion": "O 100%; stretches Ta–O"}, {"frequency_cm-1": 672, "symmetry": "E2", "area_percent_of_strongest": 31, "kinetic_energy_and_motion": "O 100%; stretches Ta–O"}, {"frequency_cm-1": 872, "symmetry": "E1", "area_percent_of_strongest": 1, "kinetic_energy_and_motion": "O 100%; stretches Ta–O"}, {"frequency_cm-1": 875, "symmetry": "E2", "area_percent_of_strongest": 4, "kinetic_energy_and_motion": "O 100%; stretches Ta–O"}, {"frequency_cm-1": 904, "symmetry": "A1", "area_percent_of_strongest": 2, "kinetic_energy_and_motion": "O 100%; stretches Ta–O"}], "optical_modes_by_where_symmetry_allows_them": {"Raman": "6A1 + 16E2", "infrared": "9A2", "Raman and infrared": "15E1", "neither Raman nor infrared": "8B1 + 8B2"}, "mean_electronic_permittivity": 4.77}, "ground_state": {"method": "r²SCAN", "program": "dft", "energy_above_hull_meV_per_atom": 0, "magnetic_order": "none"}, "notes_on_the_results": {"notes": ["A separate calculation of its harmonic spectrum, by frozen waves, found no imaginary mode at its own wavevectors."]}, "run_times": {"this_property": ["r²SCAN DFPT Γ-point phonons, permittivity and Born charges with their ground state (32 atoms, 32 k-points, further k-points of its own for the field's response): 1.9 min on 16 vCPUs (AMD EPYC).", "r²SCAN DFPT Raman tensors and χ⁽²⁾ with their ground state (32 atoms, 18 k-points, 32-point k-mesh for the density and further k-points of its own for the field's response): 2.8 min on 16 vCPUs (AMD EPYC).", "Together these used 75 vCPU-minutes."]}}